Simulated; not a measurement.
{"material": "amorphous AlLaO₃ on GaN", "family": "amorphous insulators on GaN and silicon carbide", "design": {"channel": "GaN", "host": "Al", "guest": "La", "share": 0.5, "nitrogen": 0}, "what": "band alignment of amorphous AlLaO₃ on GaN(0001)", "method": "The line-up is the mean of 10 stacks in r²SCAN, and the insulator's edges are the median of 6 vibrating cells in dielectric-dependent PBE0. All were quenched with the learned potential PET-MAD. The channel's edges are HSE06's, with spin–orbit coupling. The code is our DFT code, but for the channel's lattice and spin–orbit shift and the permittivity, which are VASP's. The interfaces are abrupt, with no interlayer. A stack has a gap if r²SCAN gives it over 0.3 eV at its one k-point. The others are averaged in, and the barriers are unsound if they are the majority. The optical permittivity is from r²SCAN in VASP.", "check_against_measurements": {"summary": "Barriers for holes were compared with 18 photoemission values from three groups, mostly of simple oxides on GaN. A change of insulator within one group's values was 0.63 eV off, against 1.03 eV for predicting no change, but among the metal oxides alone it was hardly better than predicting no change. Barriers for electrons failed the same check (1.6 eV off, no better than no change), and oxynitrides, the interface's own dipole and the other properties are unchecked.", "properties": {"barrier for holes": {"bar": "missed, with an error in a change of 0.63 eV, where 0.5 was allowed and predicting no change gives 1.03", "least_change_taken_as_resolved": "0.65 eV"}}, "failed": {"barrier for electrons": "an error in a change of 1.63 eV, against a bar of 0.50 and 1.60 for predicting no change"}}, "known_limit": "Against 12 measured cases on GaN and SiC, ten of this method's conduction edges were within about 0.8 eV, as often high as low. MgO's was about 3 eV too low, and that of an oxide of Al and Ti 1.5 eV too high. So a change in the barrier for electrons between insulators was no better than predicting none.", "caveats": ["By our own rule, a cell is partly crystallised if its cations' strongest Bragg peak is over half a perfect crystal's. Glassy ones have 0.15 to 0.4 of it, and some lie between.", "The hybrid's gaps of these glasses can miss those of real films by about 2 eV either way. Silica's is 9.9 eV against a measured 8.9 (Afanas'ev and Stesmans, 2000), and MgO's barriers on GaN are 2.3 eV for holes and 0.1 for electrons, against a measured 1.2 and 2.8 (Supardan and colleagues, 2019)."], "against_photoemission": "This very pair wasn't compared. In the check's Al₂O₃ on GaN, the insulator's conduction edge over the channel's valence edge is 0.13 eV above the median of 3 series of measurements (whose values span 0.8 eV), and the barrier for holes is within 0.1 eV of the median of 2 series of measurements (whose values span 0.8 eV). In the check's Al₀.₆₄Ti₀.₃₆O₁.₆₈ on GaN, the insulator's conduction edge over the channel's valence edge is 1.55 eV above one group's measured value, and the barrier for holes is 0.66 eV above one group's measured value. In the check's La₂O₃ on GaN, the barrier for holes is 0.97 eV below one group's measured value. This design may miss by another amount.", "percent_of_stacks_with_a_gap": 100.0, "channel_gap_ev": 3.154, "values": {"electron_barrier_ev": 2.092, "hole_barrier_ev": 0.904, "insulator_gap_ev": 6.15, "density_g_cm3": 4.78, "optical_permittivity": 3.421}, "standard_errors_of_sampling": {"electron_barrier_ev": 0.104, "hole_barrier_ev": 0.109, "insulator_gap_ev": 0.062, "density_g_cm3": 0.065, "optical_permittivity": 0.039}, "partly_crystallised_but_counted_with_the_rest": {"stacks": "0 of 10", "cells_of_the_glass": "0 of 6"}, "definitions": "The barrier for holes is the channel's valence edge less the insulator's, and that for electrons is the insulator's conduction edge less the channel's. By our own rule, the glass's valence edge passes over one filled level for every 20 anions, which in oxides usually puts it 0.2 to 0.7 eV under the highest, and with nitrogen can put it further. Its conduction edge passes over up to as many empty levels that are spread over fewer than ten atoms.", "run_times": ["r²SCAN and HSE06 on the channel's crystal in our DFT code (4 atoms): 11 s on 16 vCPUs (Intel Xeon).", "melt, quench and vibrations of the glass with PET-MAD, 6 runs (105 atoms): 854 to 948 s each on 4 vCPUs (Intel Xeon).", "r²SCAN relaxation of the glass in our DFT code, 6 runs (105 atoms): 147 to 746 s each on 16 vCPUs (AMD EPYC, Intel Xeon).", "levels of the glass in our DFT code, once with HSE06 and twice with dielectric-dependent PBE0, 6 runs (105 atoms): 318 to 396 s each on 16 vCPUs (AMD EPYC, Intel Xeon).", "melt and quench of the insulator on the channel with PET-MAD, 10 runs (287 atoms): 740 to 1,982 s each on 16 vCPUs (AMD EPYC, Intel Xeon).", "r²SCAN relaxation of the stack in our DFT code, 10 runs (377 atoms): 359 to 1,280 s each on 16 vCPUs (AMD EPYC, Intel Xeon)."]}